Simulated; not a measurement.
{"formula": "AlAs", "space_group": "P6_3/mmc", "property": "Bader charges", "method": {"name": "r²SCAN, with Bader's analysis of the density", "program": "our DFT code", "known_error": "In our tests on over 100 crystals, our DFT code's and VASP's mean charges of an element differed by 0.01 e in the median, and by about 0.3 e at most, in perchlorates, where our DFT code's match a calculation with all the electrons."}, "notes": ["A Bader charge is not an oxidation state: in a salt it's usually smaller, and in an alloy it also counts how the atoms share the space.", "Our own script averages the atoms' charges, and gives any maximum of the density on a bond between two like atoms of a non-metal or metalloid to those atoms.", "Electrons between the atoms, as in an electride, count as an atom's unless the density has a maximum there.", "The remaining notes are on the crystal's structure and ground state.", "A real form can lie above another if it is made at high pressure or temperature. DFT can also misrank two forms, as r²SCAN puts rutile above anatase, and hcp Co above bcc."], "structure": {"cell": {"a": 3.761, "c": 5.902}, "sites": [["Al", "2a", 0, 0, 0], ["As", "2c", "1/3", "2/3", 0.25]], "relaxed_in": "r²SCAN", "starting_structure": "a calculated one from the Materials Project"}, "values": {"mean_charges_e": {"Al": 2.0, "As": -2.0}, "mean_basin_volumes_Å3": {"Al": 6.7, "As": 29.5}}, "ground_state": {"method": "r²SCAN", "program": "our DFT code", "energy_above_hull_meV_per_atom": 318, "magnetic_order": "none"}, "notes_on_the_results": {"notes": ["The remaining notes are on the crystal's structure and ground state.", "The crystal lies 318 meV per atom above another structure of this formula, a measured one (COD 1540257) in space group F-43m."]}, "run_times": {"this_property": ["Our DFT code, r²SCAN single point with Bader charges (4 atoms, 3,300 k-points): 11 s on 4 vCPUs (AMD EPYC)."]}}